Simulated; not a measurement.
{"formula": "ZnAl10O16", "space_group": "R3m", "property": "point defect", "of": {"defect": "O vacancy", "site": ["O", "9b", 0.1875, 0.8125, 0.0217]}, "method": {"name": "r²SCAN supercell at one k-point, searched from several starting structures in PBEsol, corrected for its size, and set against HSE06's band edges", "program": "VASP 6.6.1, with our DFT code for the band edges and the permittivity, and pydefect 0.10.1 for the correction", "known_error": "Seven anion vacancies' levels were 0.6 eV from measured ones on average; formation energies were 0.5 eV off for Schottky and Frenkel pairs, nearly all in halides, and a like calculation of neutral oxygen vacancies was 0.8 eV off."}, "notes": ["But for a few atoms, the crystal's cell is nearly 2 copies of a smaller one. The smaller cell's bands and phonon branches are folded into this one's zone, so a gap may be direct, or a state or mode lie at Γ, only by that folding.", "The remaining notes are on the crystal's structure and ground state.", "The gap in r²SCAN is typically 20 to 30% too narrow, by our tests."], "caution": "Some of these results are doubtful; see the notes after them.", "values": {"host_band_gap_eV": 6.41, "stable_charges": [2, 1, 0], "further_charges_may_be_stable": true, "transition_levels": [{"charges": "+2/+1", "above_valence_band_eV": 3.04, "below_conduction_band_eV": 3.37}, {"charges": "+1/0", "above_valence_band_eV": 3.42, "below_conduction_band_eV": 2.99}], "formation_energy_with_fermi_level_at_valence_band_top_eV": {"+2": -4.07, "+1": -1.03, "0": 2.38}, "formation_energy_with_fermi_level_in_mid_gap_eV": 2.17, "growth_for_these_energies": {"favours_the_defect": "most", "chemical_potentials_from_elements_at_0_K_eV": {"O": -3.74}, "in_equilibrium_with": ["the phases into which the crystal would decompose, in its place", "elemental Zn", "solid Al₂O₃ from the Materials Project", "solid ZnAl₂O₄ from the Materials Project"]}, "opposite_growth": {"chemical_potentials_from_elements_at_0_K_eV": {"O": -1.1}, "in_equilibrium_with": ["the phases into which the crystal would decompose, in its place", "O₂ gas at 1000 K and 1 bar"], "adds_to_formation_energy_eV": 2.64}, "unpaired_electrons": {"+2": 0, "+1": 1, "0": 0}, "capture_of_a_carrier": {"charge_before": 2, "captures": "electron", "zero_phonon_line_eV": 3.37, "relaxation_energy_eV": 1.54, "mean_phonon_energy_meV": 56, "huang_rhys_factor": 27.4, "classical_barrier_to_nonradiative_capture_eV": 0.54, "emission_peak_if_radiative_eV": 1.83, "emission_width_at_300_K_eV": 0.78}}, "structure": {"cell": {"a": 5.656, "c": 27.116}, "sites": [["Zn", "3a", 0, 0, 0.0002], ["Al", "3a", 0, 0, 0.1185], ["Al", "3a", 0, 0, 0.3118], ["Al", "3a", 0, 0, 0.5001], ["Al", "3a", 0, 0, 0.6213], ["Al", "9b", 0.1615, 0.8385, 0.8895], ["Al", "9b", 0.1686, 0.8314, 0.3968], ["O", "3a", 0, 0, 0.1874], ["O", "3a", 0, 0, 0.4344], ["O", "3a", 0, 0, 0.6878], ["O", "3a", 0, 0, 0.9273], ["O", "9b", 0.1542, 0.8458, 0.2676], ["O", "9b", 0.165, 0.835, 0.7629], ["O", "9b", 0.166, 0.834, 0.5237], ["O", "9b", 0.1875, 0.8125, 0.0217]], "relaxed_in": "r²SCAN", "starting_structure": "a calculated one from the Materials Project"}, "ground_state": {"method": "r²SCAN", "program": "our DFT code", "energy_above_hull_meV_per_atom": 29, "magnetic_order": "none"}, "notes_on_the_results": {"notes": ["Charges from +2 to 0 were calculated, in a supercell of 81 atoms whose images lie 9.6 Å apart. There, at one mean-value k-point, away from Γ, VASP relaxed nine defect structures with PBEsol, and then, with r²SCAN, the best at each charge that the defect held. A relaxation stops, often at its first step in the second functional, once it is predicted to gain under 4 meV more in the first or 8 meV in the second, and that gain is counted. One that runs out of steps may have up to 50 meV left. The size correction (after Kumagai and Oba) uses a static permittivity of 8.4 to 8.6 by axis. Of three sites it is on the one that is lowest at a charge of +2, by 0.72 and 1.51 eV in PBEsol. Its other charges were started only there, and on another site its levels may differ. Of the eight sites that O has, only three were calculated.", "Aligned by the mean electrostatic potential, HSE06's valence-band top lies 0.93 eV below r²SCAN's, and its conduction-band bottom 0.15 eV above r²SCAN's, whose gap is 5.33 eV with the supercell's settings. Unless it is said below, a deep level stays put while those edges move, so its depth changes by that edge's shift.", "At a charge of +2, its 3 nearest Al (at first 1.85 to 1.92 Å away) move about 0.2 Å outwards, and its nearest Zn (at first 1.93 Å away) moves about 0.35 Å outwards. At a charge of +1, with one unpaired electron and 34% of the atoms' spin on one Zn, its 3 nearest Al (at first 1.85 to 1.92 Å away) move about 0.15 Å outwards, and its nearest Zn (at first 1.93 Å away) moves about 0.15 Å inwards. At a charge of 0, its 3 nearest Al (at first 1.85 to 1.92 Å away) move by under 0.05 Å on average, and its nearest Zn (at first 1.93 Å away) moves about 0.45 Å inwards.", "These energies put the crystal 29 meV per atom above its competing phases of other formulas, which is within the functional's error, so it is taken as level with them, which narrows the chemical potentials' range or fixes them.", "At a charge of +2 the defect can capture an electron from the conduction-band bottom, which frees 3.37 eV. The atoms then move, by 4.0 amu^½ Å in mass-weighted distance, and give 1.54 eV to phonons, so the emission peaks at 1.83 eV. Of that relaxation, 0.44 eV is the correction for the cell's size, mostly for the ions' polarisation beyond it. The motion and its forces are only those within the cell. By the forces that set off that motion, the phonons' mean energy is 56 meV, and so the Huang–Rhys factor is 27. That makes the band 0.69 eV wide at half its height in the cold, and 0.78 eV at 300 K. The two states' parabolas cross 0.54 eV up, which is the classical barrier to capture without light. Any error in HSE06's gap passes into these energies. Stiff modes rule the phonons' mean energy, so the Huang–Rhys factor is a lower bound. In our tests in GaN, this method's emission peaks were 0.15 to 0.9 eV too low.", "No run was made at a negative charge, since the search stops where PBEsol shows no level of the defect's own for more electrons, so such a state isn't ruled out.", "O₂ is taken as no richer than at 1000 K and 1 bar, and all else is at 0 K. With the Fermi level less than 2.03 eV above the valence-band top its energy is below zero, so it would form until it had pushed the Fermi level back.", "HSE06 often makes so wide a gap too narrow, by a few tenths of an eV or, in the widest, by over 2 eV, so levels may lie further from one edge or both than is given, and one just inside the true gap may be missed. The edges' error also passes into the formation energies of charged states, and of those with a shallow or localised carrier."]}, "run_times": {"this_property": ["Our DFT code, r²SCAN single point (27 atoms, 32 k-points): 10 s on 4 vCPUs (Intel Xeon Platinum 8488C).", "Our DFT code, HSE06 single point with band energies (27 atoms, 25 k-points, bands at 1 k-point): 41 s on 16 vCPUs (AMD EPYC).", "Our DFT code, r²SCAN single point with band energies (27 atoms, 108 k-points, bands at 4 k-points): 18 s on 4 vCPUs (AMD EPYC).", "Our DFT code, r²SCAN DFPT Γ-point phonons, permittivity and Born charges with their ground state (27 atoms, 32 k-points, further k-points of its own for the field's response): 43 s on 16 vCPUs (AMD EPYC).", "pydefect, finite-size charge corrections, 10 runs: 2 to 3 s each on 4 vCPUs, summing to 25 s.", "Its runs, timed or not, include those on the perfect crystal, and any on an element, but not those behind its hull of competing phases."]}}